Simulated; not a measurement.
{"formula": "DyCu2In", "space_group": "Fm-3m", "property": "electron–phonon coupling and superconductivity", "method": {"name": "Harmonic phonons and their coupling to the electrons by linear response in r²SCAN, without spin–orbit coupling, and then the isotropic Eliashberg equations, with an assumed μ* of 0.13, the conventional value (arXiv:cond-mat/9604124), which we take at the phonons' root mean square energy", "program": "our DFT code", "known_error": "In our tests on 39 superconductors it gave 0.3 to 5.5 times the measured transition temperature, and typically 1.3 times, on 20 its λ was typically 1.5 times the value inferred from experiment, and a few metals that hardly superconduct, or don't, got transitions of up to 12 K, but no crystal in those tests has 4f moments."}, "notes": ["The mesh of phonons stands for a supercell 14 Å wide. The electrons' smearing of 0.4 eV, with which the phonons were calculated, can hide a weak charge-density wave. For the sums over the Fermi surface, the phonons and their coupling were interpolated onto a much denser mesh.", "The 4f moments of Dy, which would break the pairs and could remove any transition, are left out.", "A transition temperature of zero means that none was found down to 0.1 K.", "The remaining notes are on the crystal's structure and ground state.", "Dy is calculated as trivalent, with its 4f electrons held in the core, so their moment and levels are left out. Its PAW file is pslibrary's, regenerated with an added f projector that was set by agreement with VASP."], "caution": "Some of these results are doubtful; see the notes after them.", "structure": {"cell": {"a": 6.571}, "sites": [["Dy", "4a", 0, 0, 0], ["Cu", "8c", 0.25, 0.25, 0.25], ["In", "4b", 0.5, 0.5, 0.5]], "relaxed_in": "r²SCAN", "starting_structure": "a measured one from the Crystallography Open Database"}, "values": {"electron_phonon_coupling_lambda": 0.34, "lambda_by_the_element_that_moves": {"Dy": 0.1, "Cu": 0.17, "In": 0.07}, "three_lowest_branches_share_of_lambda_percent": 50, "most_strongly_coupled_share_of_the_zone_that_gives_half_of_lambda_percent": 40, "superconducting_temperature_without_4f_moments_K": 0.0, "superconducting_temperature_at_other_mu_star_without_4f_moments_K": {"0.10": 0.15, "0.16": 0}, "superconducting_temperature_anisotropic_without_4f_moments_K": 0.0, "sommerfeld_coefficient_with_phonon_enhancement_mJ_per_K2_per_mol_of_formula_units": 4.3, "states_of_both_spins_at_fermi_level_per_eV_per_atom": 0.34, "plasma_energy_eV": 5.0, "root_mean_square_fermi_speed_1e6_m_per_s": 0.72, "coupling_weighted_logarithmic_mean_phonon_energy_meV": 11, "coupling_weighted_root_mean_square_phonon_energy_meV": 13, "lambda_times_mean_square_phonon_energy_meV2": 54, "phonon_energy_below_which_half_of_lambda_lies_meV": 11, "highest_phonon_energy_meV": 21}, "ground_state": {"method": "r²SCAN", "program": "our DFT code", "energy_above_hull_meV_per_atom": 30, "magnetic_order_without_4f_moments": "none"}, "notes_on_the_results": {"notes": ["With an eighth of the points on the mesh for the Fermi surface, λ comes out within 1%. The full mesh's density of states is within 3% of the converged one. The phonons' own mesh wasn't refined. The phonons were calculated directly at none of the wavevectors that would double the primitive cell, so an instability there could be missed."]}, "run_times": {"this_property": ["Our DFT code, r²SCAN single point (4 atoms, 5×5×5 k-mesh): 6 s on 4 vCPUs (Intel Xeon).", "Our DFT code, r²SCAN relaxation, 2 runs (4 atoms, 2 steps): 8 s (8×8×8 k-mesh) and 14 s (14×14×14 k-mesh) on 4 vCPUs (Intel Xeon).", "Our DFT code, r²SCAN DFPT electron–phonon coupling with its ground state, Boltzmann resistivity and Eliashberg equations (4 atoms, 9×9×9 k-mesh, 3×3×3 q-mesh, 22×22×22 fine k- and q-mesh): 15 min on 16 vCPUs (Intel Xeon).", "Together these used 4.1 vCPU-hours."]}}